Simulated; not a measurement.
{"material": "amorphous SiO₂/largely crystalline HfO₂ with an oxide layer of 75% Pr and 25% Sc", "family": "dipole layers between amorphous silica and largely crystalline hafnia", "design": {"dopant": "Pr", "codopant": "Sc", "share": 25}, "added_cations_1e14_per_cm2": {"Pr": 5.44, "Sc": 1.81}, "method": "Learned potentials made this structure. NEP89 quenched the two films, and PET-MAD relaxed them, and then, with every mass set to 25 u, melted the middle of the stack at 5000 K, held it at 3200 K for 4.5 ps, cooled it to 1400 K in 9 ps and then to 100 K, and relaxed it. r²SCAN in our DFT code at 500 eV (PAW, Γ point, dipole correction) then relaxed it for up to 12 steps, towards 0.12 eV/Å. Atoms tagged 0 stayed where the potentials put them, and those tagged 2 moved as one body. The undoped stacks' and crystalline oxides' values were calculated beforehand in our DFT code, with the same PAW files. A threshold shift is the vacuum step of a blank, which is the same stack with a layer of HfO₂, less this stack's. The learned potential is poor for open 4f shells, so it melted La in place of Pr, and only the DFT relaxation tells the two apart. There Pr is trivalent, with its 4f electrons held in the core, so their levels are left out of the gap.", "check_against_measurements": "This method missed its check: for six elements, differences between mean shifts were 0.32 V off, where 0.25 was allowed and predicting no change gives 0.44. That supports a large change's direction, and not its size. The other quantities are unchecked. No measured shift was compared for Pr. Measured with Sc alone, in other stacks: −0.05 V for a whole film of its oxide, with fixed charge taken out (Adachi et al., ECS Transactions 11(4), 157, 2007).", "limits": "There is no silicon channel, gate metal or fixed charge, and the layer was put at the interface by hand. The potentials have no explicit long-range electrostatics. PET-MAD's energies favour large dipoles more than r²SCAN's do, so it probably exaggerates differences between layers. The slab's free faces can set its gap. The melt's height is fixed by an assumed volume for each oxide, which the added thickness mostly repeats.", "note": "This is one small glass. Its step scatters from glass to glass by 0.6 to 1.2 V, depending on the layer, so only the mean of many is a prediction. A state's shares are as our DFT code divides it among the atoms, and another division would give other shares.", "caution": "Some of these results are doubtful; see the notes after them.", "zero_of_the_shifts": "The blank only adds HfO₂ to HfO₂, which should shift nothing, yet its vacuum step lies 0.26 ± 0.05 V from that of the stack with no layer, for an unknown cause. So the zero of these shifts is unsure by about that much, and those from the blank were mostly more negative than the measured ones.", "threshold_shift_of_all_cells_V": {"mean": -0.651, "standard_error": 0.072, "cells": 128, "mean_from_the_stack_with_no_layer": -0.387}, "r2SCAN": {"vacuum_step_hafnia_less_silica_eV": -0.599, "slab_gap_eV": 3.391, "highest_filled_state_shares": {"O": 0.96, "Si": 0.01, "Hf": 0.04, "Pr": 0.0, "Sc": 0.0}, "lowest_empty_state_shares": {"O": 0.28, "Si": 0.01, "Hf": 0.03, "Pr": 0.03, "Sc": 0.64}, "threshold_shift_V": -1.019, "largest_force_left_eV_per_angstrom": 0.084, "dopants": {"Pr": {"effective_coordination_number": 5.63, "oxygen_bond_angstrom": 2.424, "share_of_its_oxygens_on_Si": 0.26, "share_of_its_oxygens_on_Hf": 0.78}, "Sc": {"effective_coordination_number": 4.2, "oxygen_bond_angstrom": 2.029, "share_of_its_oxygens_on_Si": 0.57, "share_of_its_oxygens_on_Hf": 0.43}}, "Si_O_Si_bridges": 42, "oxygens_on_one_Si": 12, "O_O_bonds": 0}, "structure_from_the_learned_potentials": {"cell_angstrom": [10.5, 10.5, 29.0], "elements": "O O O O Si O Si O O O O O Si O O Si Si Si O Si Si O O O Si O Si O O Si O O O Si O O O O O Si Si O O Si O O O O O Si Si O O O O O O Si Si O Si O O O Si Si O O Si O O Si O O Hf Hf O O O O O O O O O Hf Hf O Hf O Hf Hf Hf Hf O O Hf O Hf O O O O O O O O Hf Hf O Hf Hf Hf O O O Hf O O O O O O Hf O Hf O O O O O O Hf Hf O O O Hf O O O O Hf Hf O O O Pr Pr Pr O O Sc O Pr O O O Pr O Sc O Pr O", "tags": "10110000110111101011100100001110110111110001000101110100000011100101001011211212112221121211122221221211121222221122222121121111121221211112221211111111111111111111", "positions_angstrom": [[4.111, 8.29, 10.24], [8.443, 6.073, 7.699], [6.634, 2.041, 10.836], [5.311, 10.443, 11.498], [9.724, 2.888, 8.18], [2.887, 0.908, 7.884], [4.263, 3.494, 6.852], [10.034, 6.24, 5.689], [0.744, 9.155, 10.029], [4.273, 8.892, 12.991], [4.219, 4.968, 6.185], [8.938, 6.365, 10.353], [3.722, 1.735, 8.987], [4.747, 5.76, 10.422], [1.554, 9.522, 12.497], [7.697, 0.242, 5.71], [9.918, 1.79, 11.012], [8.454, 5.959, 6.065], [7.012, 0.435, 16.068], [1.936, 5.746, 11.726], [2.433, 2.581, 11.724], [3.634, 6.554, 8.047], [2.22, 6.694, 5.883], [9.812, 0.265, 11.55], [1.938, 1.7, 6.798], [7.77, 4.581, 5.475], [6.352, 8.117, 5.969], [4.83, 7.526, 5.825], [7.61, 4.284, 9.757], [6.064, 0.662, 10.256], [2.349, 4.306, 18.843], [3.028, 2.708, 6.096], [8.913, 8.745, 8.782], [8.738, 5.332, 9.125], [8.655, 2.882, 6.992], [9.465, 1.866, 9.442], [6.83, 4.218, 12.329], [2.552, 4.226, 11.874], [0.88, 2.309, 11.41], [7.11, 9.302, 16.429], [7.491, 9.409, 8.353], [9.236, 10.458, 5.266], [0.541, 7.594, 7.784], [0.268, 9.43, 11.573], [6.641, 9.567, 5.237], [3.904, 3.24, 8.444], [10.012, 4.357, 8.815], [7.033, 9.994, 9.77], [6.643, 8.289, 7.552], [3.726, 6.764, 9.673], [7.497, 3.373, 11.121], [6.253, 7.827, 11.719], [7.672, 0.173, 7.344], [9.832, 8.179, 12.074], [0.144, 10.117, 7.551], [0.609, 8.67, 5.382], [5.844, 3.1, 6.681], [0.024, 8.908, 8.632], [0.727, 7.261, 6.183], [7.322, 1.73, 5.158], [9.49, 6.612, 11.862], [0.339, 5.714, 12.0], [2.238, 6.39, 10.276], [1.306, 0.767, 5.626], [0.179, 10.134, 5.921], [4.99, 8.804, 11.545], [0.671, 2.4, 7.599], [8.518, 6.198, 13.113], [3.73, 6.478, 6.45], [7.495, 7.1, 5.423], [5.124, 0.959, 9.006], [7.357, 3.101, 6.064], [9.674, 1.948, 15.699], [7.462, 1.183, 19.009], [7.414, 7.129, 23.414], [3.535, 5.917, 18.685], [7.222, 6.069, 16.119], [8.562, 1.88, 23.842], [9.092, 4.616, 15.513], [8.888, 3.631, 22.029], [9.986, 1.749, 20.245], [10.296, 8.934, 20.096], [3.312, 5.376, 23.84], [0.914, 3.627, 21.836], [0.875, 8.879, 23.795], [5.857, 0.102, 19.591], [3.834, 9.122, 16.879], [8.563, 8.878, 23.842], [8.31, 5.08, 17.606], [6.163, 3.632, 21.83], [0.302, 3.586, 16.151], [5.26, 6.576, 15.953], [6.295, 7.533, 19.64], [7.414, 3.629, 23.416], [3.318, 8.883, 23.839], [6.122, 8.881, 23.784], [4.754, 8.882, 22.309], [1.27, 5.028, 15.222], [10.006, 8.88, 22.32], [3.317, 1.88, 23.838], [4.687, 1.615, 20.122], [3.633, 3.629, 22.021], [1.921, 1.763, 19.07], [6.791, 9.088, 18.011], [4.863, 5.804, 20.073], [3.638, 7.13, 22.029], [2.104, 7.216, 19.13], [4.753, 1.881, 22.309], [7.417, 0.128, 23.416], [0.873, 1.881, 23.797], [10.005, 1.88, 22.321], [2.167, 3.628, 23.419], [8.195, 1.666, 17.093], [3.452, 7.451, 15.55], [8.886, 7.133, 22.024], [6.117, 5.38, 23.786], [2.167, 7.129, 23.42], [6.164, 7.128, 21.828], [0.916, 7.132, 21.835], [7.551, 6.167, 19.037], [3.637, 0.132, 22.022], [4.255, 5.044, 16.891], [4.563, 0.195, 17.907], [2.172, 0.129, 23.421], [4.663, 2.494, 15.437], [0.211, 7.019, 19.436], [10.322, 5.243, 20.191], [2.072, 9.495, 17.658], [3.196, 10.093, 15.197], [0.869, 5.384, 23.788], [9.986, 3.643, 18.007], [8.56, 5.382, 23.839], [4.751, 5.379, 22.311], [2.561, 8.382, 13.899], [6.121, 1.882, 23.783], [9.965, 6.501, 17.645], [7.493, 9.143, 20.269], [0.743, 3.333, 19.662], [4.716, 8.961, 20.177], [8.89, 0.129, 22.03], [0.916, 0.128, 21.84], [6.165, 0.129, 21.83], [8.975, 0.004, 19.71], [10.001, 5.383, 22.315], [3.2, 1.883, 10.492], [0.886, 8.622, 14.985], [1.934, 2.437, 16.187], [9.897, 7.03, 15.307], [0.776, 0.165, 16.093], [4.863, 0.747, 14.134], [8.511, 8.746, 15.894], [8.906, 2.842, 11.738], [5.776, 5.985, 12.035], [7.275, 3.401, 17.334], [3.275, 4.133, 14.571], [2.64, 6.557, 12.934], [5.477, 5.628, 14.121], [9.612, 0.293, 17.845], [2.32, 10.205, 19.86], [4.794, 7.434, 17.894], [7.522, 4.918, 14.313], [3.097, 2.099, 13.103], [3.874, 2.538, 17.809], [5.767, 8.682, 15.673]]}, "structure_after_r2SCAN": {"cell_angstrom": [10.5, 10.5, 29.0], "elements": "O O O O Si O Si O O O O O Si O O Si Si Si O Si Si O O O Si O Si O O Si O O O Si O O O O O Si Si O O Si O O O O O Si Si O O O O O O Si Si O Si O O O Si Si O O Si O O Si O O Hf Hf O O O O O O O O O Hf Hf O Hf O Hf Hf Hf Hf O O Hf O Hf O O O O O O O O Hf Hf O Hf Hf Hf O O O Hf O O O O O O Hf O Hf O O O O O O Hf Hf O O O Hf O O O O Hf Hf O O O Pr Pr Pr O O Sc O Pr O O O Pr O Sc O Pr O", "tags": "10110000110111101011100100001110110111110001000101110100000011100101001011211212112221121211122221221211121222221122222121121111121221211112221211111111111111111111", "positions_angstrom": [[3.942, 8.251, 10.202], [8.443, 6.073, 7.699], [6.603, 1.954, 10.831], [5.19, 10.391, 11.465], [9.724, 2.888, 8.18], [2.887, 0.908, 7.884], [4.263, 3.494, 6.852], [10.034, 6.24, 5.689], [0.695, 9.142, 10.05], [3.988, 8.881, 12.896], [4.219, 4.968, 6.185], [8.722, 6.332, 10.318], [3.723, 1.733, 8.978], [4.615, 5.705, 10.393], [1.314, 9.588, 12.531], [7.697, 0.242, 5.71], [9.806, 1.721, 10.968], [8.454, 5.959, 6.065], [6.679, 0.31, 15.775], [1.747, 5.665, 11.636], [2.321, 2.499, 11.672], [3.634, 6.554, 8.047], [2.22, 6.694, 5.883], [9.58, 0.201, 11.473], [1.938, 1.7, 6.798], [7.77, 4.581, 5.475], [6.352, 8.117, 5.969], [4.83, 7.526, 5.825], [7.566, 4.174, 9.653], [6.008, 0.59, 10.258], [2.086, 4.156, 18.673], [3.028, 2.708, 6.096], [8.913, 8.749, 8.771], [8.682, 5.28, 9.099], [8.655, 2.882, 6.992], [9.41, 1.837, 9.39], [6.713, 4.158, 12.222], [2.351, 4.144, 11.821], [0.796, 2.127, 11.362], [6.785, 9.18, 16.179], [7.491, 9.409, 8.353], [9.236, 10.458, 5.266], [0.541, 7.594, 7.784], [0.087, 9.407, 11.555], [6.641, 9.567, 5.237], [3.904, 3.24, 8.444], [10.012, 4.357, 8.815], [6.979, 9.926, 9.773], [6.643, 8.289, 7.552], [3.598, 6.717, 9.661], [7.429, 3.316, 11.051], [6.049, 7.801, 11.743], [7.672, 0.173, 7.344], [9.681, 8.122, 12.009], [0.144, 10.117, 7.551], [0.609, 8.67, 5.382], [5.844, 3.1, 6.681], [0.024, 8.908, 8.632], [0.727, 7.261, 6.183], [7.322, 1.73, 5.158], [9.306, 6.564, 11.813], [0.143, 5.64, 11.88], [2.098, 6.289, 10.183], [1.306, 0.767, 5.626], [0.179, 10.134, 5.921], [4.792, 8.769, 11.517], [0.671, 2.4, 7.599], [8.317, 6.158, 13.048], [3.73, 6.478, 6.45], [7.495, 7.1, 5.423], [5.11, 0.936, 8.989], [7.357, 3.101, 6.064], [9.386, 1.821, 15.428], [7.153, 1.048, 18.725], [7.082, 7.012, 23.164], [3.236, 5.768, 18.474], [6.97, 5.967, 15.956], [8.23, 1.762, 23.592], [8.849, 4.539, 15.334], [8.556, 3.513, 21.779], [9.657, 1.653, 19.996], [9.999, 8.834, 19.847], [2.98, 5.258, 23.589], [0.582, 3.509, 21.586], [0.543, 8.761, 23.544], [5.552, -0.016, 19.346], [3.522, 8.97, 16.774], [8.232, 8.76, 23.592], [8.062, 4.952, 17.449], [5.831, 3.514, 21.579], [0.037, 3.452, 15.894], [4.996, 6.457, 15.794], [5.986, 7.408, 19.417], [7.083, 3.512, 23.165], [2.986, 8.766, 23.588], [5.79, 8.763, 23.533], [4.422, 8.764, 22.058], [0.995, 4.918, 15.027], [9.674, 8.762, 22.07], [2.985, 1.762, 23.588], [4.355, 1.491, 19.88], [3.302, 3.512, 21.771], [1.569, 1.637, 18.795], [6.444, 8.986, 17.756], [4.544, 5.657, 19.866], [3.306, 7.013, 21.779], [1.806, 7.065, 18.882], [4.422, 1.764, 22.058], [7.085, 0.011, 23.165], [0.541, 1.764, 23.546], [9.673, 1.763, 22.071], [1.835, 3.511, 23.168], [7.905, 1.512, 16.806], [3.169, 7.32, 15.431], [8.555, 7.015, 21.773], [5.785, 5.263, 23.536], [1.835, 7.012, 23.169], [5.832, 7.011, 21.577], [0.584, 7.015, 21.585], [7.206, 6.009, 18.838], [3.305, 0.015, 21.772], [3.969, 4.905, 16.695], [4.254, 0.096, 17.688], [1.84, 0.012, 23.17], [4.454, 2.38, 15.392], [-0.07, 6.92, 19.242], [9.984, 5.126, 19.937], [1.759, 9.358, 17.505], [2.914, 9.969, 15.106], [0.538, 5.266, 23.537], [9.752, 3.545, 17.758], [8.228, 5.265, 23.588], [4.419, 5.262, 22.06], [2.301, 8.293, 13.822], [5.789, 1.765, 23.532], [9.643, 6.42, 17.464], [7.186, 9.031, 20.007], [0.441, 3.221, 19.428], [4.384, 8.852, 19.922], [8.558, 0.012, 21.779], [0.584, 0.011, 21.589], [5.833, 0.011, 21.579], [8.681, -0.099, 19.45], [9.669, 5.265, 22.064], [3.161, 1.873, 10.457], [0.609, 8.505, 14.859], [1.681, 2.323, 15.956], [9.585, 6.934, 15.177], [0.549, 0.079, 15.912], [4.658, 0.586, 14.101], [8.186, 8.653, 15.65], [8.848, 2.829, 11.682], [5.646, 5.93, 11.981], [7.06, 3.275, 17.034], [3.06, 4.003, 14.472], [2.437, 6.507, 12.817], [5.199, 5.469, 13.986], [9.326, 0.18, 17.589], [2.022, 10.141, 19.662], [4.527, 7.281, 17.716], [7.28, 4.791, 14.224], [2.986, 2.019, 13.04], [3.575, 2.422, 17.631], [5.457, 8.54, 15.437]]}, "notes_on_the_results": {"known_limit": "Where our DFT code holds a lanthanide's 4f shell in the core, it uses pslibrary's PAW files with an added f projector. That projector was set by agreement with VASP, so a repeat in VASP isn't wholly independent. "}, "run_times": ["melt and quench of 2 cells with the learned potential PET-MAD, 64 runs (164 atoms): 2,229 to 6,141 s each on 4 vCPUs (AMD EPYC, Intel Xeon).", "r²SCAN relaxation in our DFT code, 128 runs (164 atoms): 141 to 1,591 s each on 16 vCPUs (AMD EPYC, Intel Xeon).", "HSE06 single point in our DFT code, 4 runs (164 atoms): 401 to 1,098 s each on 16 vCPUs (AMD EPYC, Intel Xeon)."]}